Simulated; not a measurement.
{"formula": "CsH2AsO4", "space_group": "Fdd2", "property": "effective masses", "method": {"name": "r²SCAN without spin–orbit coupling or phonons, as the bare bands' conductivity masses, averaged over each edge's carriers at 300 K", "program": "The DFT code and BoltzTraP2 26.3.1", "known_error": "We have no test on bands as narrow as its holes', whose masses depend strongly on the functional, and whose real carriers often hop as small polarons, while in our tests the electrons' masses of 12 semiconductors were 8% off HSE06's."}, "notes": ["A carrier's mass is the harmonic mean over directions.", "The distance to the next band is the least at one k-point, among the states within 0.1 eV of the edge.", "A density-of-states mass gives the effective density of states at 300 K, and can lie under the conductivity mass where a band isn't parabolic.", "The remaining notes are on the crystal's structure and ground state.", "The gap in r²SCAN is typically 20 to 30% too narrow, by our tests."], "structure": {"cell": {"a": 11.192, "b": 11.605, "c": 7.887}, "sites": [["Cs", "8a", 0, 0, 0], ["H", "16b", 0.0716, 0.2091, 0.634], ["As", "8a", 0, 0, 0.5195], ["O", "16b", 0.0269, 0.3812, 0.1305], ["O", "16b", 0.1191, 0.0266, 0.3842]], "relaxed_in": "r²SCAN", "starting_structure": "a measured one, of the deuterated compound, from the Crystallography Open Database"}, "values": {"electron_mass_mₑ": 0.52, "electron_masses_by_direction_mₑ": {"along b": 0.49, "along a": 0.49, "along c": 0.58}, "electron_density_of_states_mass_mₑ": 0.51, "effective_density_of_conduction_states_at_300_K_per_cm3": 9.2e+18, "conduction_bottom_at": "Γ", "distance_to_the_next_conduction_band_eV": 2.14, "hole_mass_mₑ": 13, "hole_masses_by_direction_mₑ": {"along b": 8.4, "along c": 13, "along a": 29}, "hole_density_of_states_mass_mₑ": 10, "effective_density_of_valence_states_at_300_K_per_cm3": 7.9e+20, "valence_top_at": "Γ", "distance_to_the_next_valence_band_eV": 0.0}, "ground_state": {"method": "r²SCAN", "program": "dft", "energy_above_hull_meV_per_atom": 0, "magnetic_order": "none"}, "run_times": {"this_property": ["r²SCAN single point with band energies (16 atoms, 32 k-points, bands at 46 k-points): 28 s on 4 vCPUs (AMD EPYC).", "r²SCAN single point with band energies, 4 runs (16 atoms, 32 k-points): from 13 s (bands at 100 k-points) to 30 s (bands at 320 k-points) on 16 vCPUs (AMD EPYC), summing to 78 s.", "BoltzTraP2, band interpolation and Boltzmann transport (16 atoms, 7 bands, 252 irreducible k-points): 7 s on 4 vCPUs (AMD EPYC).", "Together these used 23 vCPU-minutes."]}}